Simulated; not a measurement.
{"formula": "CdGaAsS", "space_group": "R3m", "property": "Seebeck coefficient against doping and temperature", "of": {"carriers": "electrons"}, "method": {"name": "Boltzmann equation at a constant relaxation time, on HSE06's bands with spin–orbit coupling, as our own script fitted them to its levels and r²SCAN's", "program": "The DFT code and BoltzTraP2 26.3.1", "known_error": "In our tests on 16 doped crystals with gaps under 1 eV in r²SCAN, it missed 66 measured coefficients by 20 μV/K in the median, and nine in ten by under 70."}, "notes": ["BoltzTraP2 interpolated the bands from 147 k-points that symmetry leaves distinct, and misses further points near the edges by about 1 meV.", "Each mass is that of one parabolic band with as many electrons and the same conductivity or Seebeck coefficient.", "The values without an axis are for grains of all orientations side by side.", "While one sign of carrier conducts, the coefficient depends on how the relaxation time changes with energy, and not on its length. The second set of values has scattering in proportion to the density of states, which in doped crystals missed measurements by more, nearly always falling short, and sometimes had the wrong sign.", "The highest power factor is sought among the dopings of 10¹⁷ to 10²¹ per cm³ that give the coefficient the carriers' own sign, and leave the Fermi level within 0.5 eV of the gap.", "Doping only moves the Fermi level in the static crystal's bands, which is crude at 10²¹ per cm³. Phonon drag and polarons are left out, and whether the crystal can be so doped or so heated isn't calculated."], "caution": "Some of these results are doubtful; see the notes after them.", "structure": {"cell": {"a": 4.05, "c": 20.212}, "sites": [["Cd", "3a", 0, 0, 0], ["Ga", "3a", 0, 0, 0.4996], ["As", "3a", 0, 0, 0.8709], ["S", "3a", 0, 0, 0.3844]], "relaxed_in": "r²SCAN", "starting_structure": "a calculated one, made by putting other elements into a structure from the Materials Project or the Crystallography Open Database and relaxing it with the learned potential PET-OMat"}, "values": {"net_doping_per_cm3": [1e+18, 1e+19, 1e+20, 1e+21], "seebeck_coefficient_microvolt_per_K": {"300 K": [-194, -62, null, null], "600 K": [-282, -116, null, null], "900 K": [-338, -160, null, null]}, "seebeck_coefficient_with_scattering_by_density_of_states_microvolt_per_K": {"300 K": [-145, -30, null, null], "600 K": [-224, -66, null, null], "900 K": [-274, -99, null, null]}, "seebeck_coefficient_by_axis_microvolt_per_K": {"a": {"300 K": [-193, -61, null, null], "600 K": [-281, -115, null, null], "900 K": [-338, -160, null, null]}, "c": {"300 K": [-195, -63, null, null], "600 K": [-283, -117, null, null], "900 K": [-340, -161, null, null]}}, "conductivity_over_relaxation_time_1e18_per_ohm_m_s": {"300 K": [0.29, 2.5, null, null], "600 K": [0.27, 2.4, null, null], "900 K": [0.24, 2.2, null, null]}, "conductivity_over_relaxation_time_by_axis_1e18_per_ohm_m_s": {"a": {"300 K": [0.33, 2.8, null, null], "600 K": [0.3, 2.6, null, null], "900 K": [0.27, 2.5, null, null]}, "c": {"300 K": [0.22, 2.0, null, null], "600 K": [0.21, 1.9, null, null], "900 K": [0.19, 1.8, null, null]}}, "undoped_seebeck_coefficient_microvolt_per_K": {"900 K": -493}, "undoped_seebeck_coefficient_with_scattering_by_density_of_states_microvolt_per_K": {"900 K": -731}, "undoped_seebeck_coefficient_by_axis_microvolt_per_K": {"a": {"900 K": -425}, "c": {"900 K": -726}}, "undoped_conductivity_over_relaxation_time_1e18_per_ohm_m_s": {"900 K": 0.0011}, "undoped_conductivity_over_relaxation_time_by_axis_1e18_per_ohm_m_s": {"a": {"900 K": 0.0012}, "c": {"900 K": 0.00073}}, "undoped_carriers_of_each_sign_per_cm3": {"900 K": 3600000000000000.0}, "fermi_level_above_the_conduction_band_bottom_eV": {"300 K": [0.02, 0.17, null, null], "600 K": [-0.03, 0.15, null, null], "900 K": [-0.1, 0.12, null, null]}, "conductivity_mass_in_electron_masses": {"300 K": [0.097, 0.11, null, null], "600 K": [0.11, 0.12, null, null], "900 K": [0.12, 0.13, null, null]}, "seebeck_mass_in_electron_masses": {"300 K": [0.091, 0.097, null, null], "600 K": [0.095, 0.1, null, null], "900 K": [0.099, 0.1, null, null]}, "highest_power_factor_over_relaxation_time_1e10_W_per_m_K2_s": {"300 K": 1.2, "600 K": 3.2, "900 K": 5.8}, "doping_at_that_power_factor_per_cm3": {"300 K": 2e+18, "600 K": 7e+18, "900 K": 2e+19}, "seebeck_coefficient_at_that_power_factor_microvolt_per_K": {"300 K": -132, "600 K": -136, "900 K": -134}, "gap_of_these_bands_eV": 1.3}, "ground_state": {"method": "r²SCAN", "program": "dft", "energy_above_hull_meV_per_atom": 12, "magnetic_order": "none"}, "notes_on_the_results": {"notes": ["The bands are r²SCAN's, corrected by a fit to HSE06's own levels at 59 k-points. Near the edges the fit misses a point that is left out of it by about 1 meV, on average.", "The bands have a gap of 1.30 eV, against a gap of 0.91 eV in r²SCAN with spin–orbit coupling.", "Within 0.3 eV of their bottom, the conduction bands have minima at Γ (one valley).", "The undoped values hang on the gap, and the coefficient above all on the assumption that electrons and holes have the same relaxation time. At 900 K they hold only for a perfect crystal, since a real one's defects can outnumber so few carriers. At 300 and 600 K the gap is too wide for the sums to give them.", "A null Seebeck coefficient at one doping is where the Fermi level would lie over 0.5 eV beyond the gap, which wasn't calculated.", "The remaining notes are on the crystal's structure and ground state.", "At its size, the gap in r²SCAN is typically 20 to 40% too narrow, by our tests, and can be under half the real one."]}, "run_times": {"this_property": ["r²SCAN+SOC single point with band energies, 6 runs (4 atoms, 196 k-points): from 15 s (bands at 12 k-points) to 27 s (bands at 58 k-points) on 4 vCPUs (AMD EPYC), summing to 2.1 min.", "Gaussian-process model of a hybrid's correction to the bands, 3 runs: 1 to 2 s each on 4 vCPUs (AMD EPYC), summing to 5 s.", "HSE06+SOC single point with band energies, 2 runs (4 atoms, 75 k-points, light settings): 52 s (bands at 20 k-points) and 94 s (bands at 27 k-points) on 16 vCPUs (AMD EPYC).", "BoltzTraP2, band interpolation and Boltzmann transport (4 atoms, 10 bands, 147 irreducible k-points): 20 s on 4 vCPUs (AMD EPYC).", "BoltzTraP2, band interpolation and search for valleys (4 atoms, 10 bands, 147 irreducible k-points): 18 s on 4 vCPUs (AMD EPYC).", "Together these used 50 vCPU-minutes."]}}